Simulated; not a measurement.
{"material": "HfAl₃ on GaAs(001)", "family": "metallic compounds on III–V and II–VI semiconductors", "design": {"semiconductor": "GaAs", "face": "(001)", "contact": "HfAl3"}, "name": "HfAl₃ on GaAs(001)", "semiconductor": "GaAs", "semiconductor_face": "(001)", "contact": "HfAl3", "contact_structure": "D0₂₃", "contact_space_group": "I4/mmm", "spin": "none, so any magnetic order is left out", "terminating_element": null, "segregated_element": null, "method": "Periodic cells of alternating semiconductor and contact, each with two interfaces and its own orientation of the contact, which takes the strain. The learned potential PET-MAD chose each cell's endings and arrangement. Our DFT code then relaxed all but the semiconductor's middle in r²SCAN (PAW, 480 eV). A barrier joins r²SCAN's Fermi level to the bulk's HSE06 band edges through the electrostatic potential in that middle, with spin–orbit coupling in the valence edge. It and the interface energy are means of the cell's two interfaces. The interface energy is against the bulk semiconductor and the strained contact, whose strain energy is the learned potential's, at the chemical potentials given, which are in the middle of any range that is left free, and against the pure element for any added atoms. That with no reservoir has each cell at the potentials that favour it least, of those that the two crystals allow. A relaxation has settled once its forces are under 0.12 eV/Å and the next step promises under 0.03 eV, or once they are under 0.35 eV/Å and two steps have gained under 0.03 eV.", "check_against_measurements": {"summary": "This method failed its comparison with measurements on such contacts. Against 47 published barriers of cleanly laid contacts on III–V crystals, nearly all pure metals and two on an antimony-covered face, it was 0.30 eV off (root mean square), and 0.19 eV too low on average. The difference between two contacts on one crystal was 0.22 eV off, which is worse than the 0.17 eV of predicting none, though the difference between two semiconductors under one metal did beat that. These compounds, the ordered alloys and interface energies are unchecked. So these values are this method's, and aren't known to be a real contact's.", "properties": {}}, "notes": ["with one cell, the barrier is that of the arrangement found, and another search could give a different one", "arsenic's chemical potential is against its layers as r²SCAN relaxed them, which lie much further apart than in grey arsenic", "every interface is clean and at 0 K; the search lets the outer 3 to 4 Å of each crystal mix, which for a reactive metal can take up most or all of the contact, as that may be only 11 Å thick", "the search is short and can miss the lowest arrangement, and the barriers have no image lowering or band bending", "the k-mesh is shifted to leave out the zone's centre, so states at a band's very edge aren't sampled; a negative barrier means that the Fermi level lies in the band, and its size is rough", "VASP supplied the band edges' small steps from the k-mesh to the true extrema, and the spin–orbit shift"], "caution": "Some of these results are doubtful; see the notes after them.", "electron_barrier_eV": 0.18, "hole_barrier_eV": 1.05, "hse06_band_gap_eV": 1.23, "interface_energy_J_per_m2": 0.88, "interface_energy_with_no_reservoir_J_per_m2": 1.4, "values_are": "means over the cells", "cells_without_a_result": 0, "barrier_standard_error_eV": 0.14, "barrier_standard_error_is": "from the 0.14 eV by which such a contact's cells usually scatter", "chemical_potentials_against_the_elements_eV": {"Ga": -0.45, "As": -0.45, "Hf": -0.88, "Al": -0.29}, "cells": [{"contact_face": "(001)", "contact_strains_percent": [0.9, 0.9], "area_angstrom2": 64.3, "formula": "Al56As36Ga32Hf16", "electron_barrier_eV": 0.18, "hole_barrier_eV": 1.05, "interface_energy_J_per_m2": 0.88, "k_mesh": [4, 4, 1], "largest_force_eV_per_angstrom": 0.042, "relaxation_settled": true, "thickest_mixed_layer_angstrom": 0.0, "contact_atoms": 72, "contact_atoms_over_3.6_angstrom_from_the_semiconductors": 56, "structure_from_the_learned_potential": {"lattice_angstrom": [[8.019, 0.0, 0.0], [0.0, 8.019, 0.0], [-0.016, 0.01, 43.413]], "species": ["Al", "Al", "Al", "Al", "Hf", "Hf", "Hf", "Hf", "Al", "Al", "Al", "Al", "Al", "Al", "Al", "Al", "As", "As", "As", "As", "Ga", "Ga", "Ga", "Ga", "As", "As", "As", "As", "Ga", "Ga", "Ga", "Ga", "As", "As", "As", "As", "Ga", "Ga", "Ga", "Ga", "As", "As", "As", "As", "Ga", "Ga", "Ga", "Ga", "As", "As", "As", "As", "Ga", "Ga", "Ga", "Ga", "As", "As", "As", "As", "Ga", "Ga", "Ga", "Ga", "As", "As", "As", "As", "Ga", "Ga", "Ga", "Ga", "As", "As", "As", "As", "Ga", "Ga", "Ga", "Ga", "As", "As", "As", "As", "Al", "Al", "Al", "Al", "Al", "Al", "Al", "Al", "Hf", "Hf", "Hf", "Hf", "Al", "Al", "Al", "Al", "Al", "Al", "Al", "Al", "Al", "Al", "Al", "Al", "Al", "Al", "Al", "Al", "Hf", "Hf", "Hf", "Hf", "Al", "Al", "Al", "Al", "Al", "Al", "Al", "Al", "Hf", "Hf", "Hf", "Hf", "Al", "Al", "Al", "Al", "Al", "Al", "Al", "Al", "Al", "Al", "Al", "Al"], "cartesian_positions_angstrom": [[4.028, 2.002, -15.439], [4.028, 6.012, -15.439], [0.018, 6.012, -15.439], [0.018, 2.002, -15.439], [2.024, 4.007, -15.227], [6.034, 4.007, -15.227], [2.024, 8.017, -15.227], [6.034, 8.017, -15.227], [2.021, 6.011, -13.323], [6.03, 6.011, -13.323], [6.03, 2.001, -13.323], [2.021, 2.001, -13.323], [4.029, 4.004, -13.166], [0.02, 8.014, -13.166], [0.02, 4.004, -13.166], [4.029, 8.014, -13.166], [0.004, 1.995, -11.485], [0.004, 6.005, -11.485], [4.014, 1.995, -11.485], [4.014, 6.005, -11.485], [6.017, 2.0, -9.925], [2.008, 2.0, -9.925], [2.008, 6.01, -9.924], [6.017, 6.01, -9.924], [6.016, 8.015, -8.529], [2.006, 8.015, -8.529], [2.006, 4.005, -8.529], [6.016, 4.005, -8.529], [0.0, 4.008, -7.088], [4.01, 4.008, -7.088], [4.01, -0.002, -7.088], [0.0, -0.002, -7.088], [4.01, 6.012, -5.685], [4.01, 2.002, -5.686], [8.02, 6.012, -5.686], [8.02, 2.002, -5.686], [6.015, 2.005, -4.253], [6.015, 6.015, -4.253], [2.005, 2.005, -4.253], [2.005, 6.015, -4.253], [6.015, 4.01, -2.835], [6.015, 0.0, -2.835], [2.005, 4.01, -2.835], [2.005, 0.0, -2.835], [0.0, 0.0, -1.418], [0.0, 4.01, -1.418], [4.01, 0.0, -1.418], [4.01, 4.01, -1.418], [0.0, 2.005, 0.0], [0.0, 6.015, 0.0], [4.01, 2.005, 0.0], [4.01, 6.015, 0.0], [2.005, 6.015, 1.418], [2.005, 2.005, 1.418], [6.015, 6.015, 1.418], [6.015, 2.005, 1.418], [2.005, 0.0, 2.835], [2.005, 4.01, 2.835], [6.015, 0.0, 2.835], [6.015, 4.01, 2.835], [4.01, 4.01, 4.253], [4.01, 0.0, 4.253], [8.019, 4.01, 4.253], [8.019, 0.0, 4.253], [4.009, 6.014, 5.684], [4.009, 2.005, 5.685], [8.019, 6.014, 5.685], [8.019, 2.005, 5.686], [2.004, 6.017, 7.087], [6.014, 6.017, 7.087], [2.004, 2.007, 7.088], [6.014, 2.007, 7.088], [6.015, 4.012, 8.529], [2.005, 8.02, 8.529], [2.005, 4.012, 8.529], [6.015, 8.02, 8.529], [4.01, 4.013, 9.924], [-0.0, 0.004, 9.924], [4.01, 0.004, 9.924], [-0.0, 4.013, 9.924], [4.007, 6.017, 11.485], [-0.003, 2.007, 11.486], [-0.003, 6.017, 11.486], [4.007, 2.007, 11.486], [6.012, 6.02, 13.167], [2.003, 6.02, 13.167], [2.003, 2.01, 13.167], [6.012, 2.01, 13.167], [0.003, 4.016, 13.326], [4.012, 0.006, 13.326], [4.012, 4.016, 13.326], [0.003, 0.006, 13.326], [2.009, 4.018, 15.231], [6.019, 0.008, 15.231], [6.019, 4.018, 15.231], [2.009, 0.008, 15.231], [0.003, 2.012, 15.444], [4.013, 6.021, 15.444], [0.003, 6.021, 15.444], [4.013, 2.012, 15.444], [-0.001, 4.018, 17.477], [-0.001, 0.008, 17.477], [4.009, 4.018, 17.477], [4.009, 0.008, 17.477], [6.015, 2.011, 17.471], [6.015, 6.021, 17.471], [2.005, 2.011, 17.471], [2.005, 6.021, 17.471], [6.015, 4.018, 19.591], [6.015, 0.008, 19.591], [2.005, 4.018, 19.591], [2.005, 0.008, 19.591], [0.001, 2.012, 19.695], [0.001, 6.022, 19.695], [4.011, 2.012, 19.695], [4.011, 6.022, 19.695], [4.009, 4.016, 21.707], [4.009, 0.006, 21.707], [-0.001, 4.016, 21.707], [-0.001, 0.006, 21.707], [6.015, 6.021, 21.708], [6.015, 2.011, 21.708], [2.006, 6.021, 21.708], [2.006, 2.011, 21.708], [4.014, 6.021, 23.72], [4.014, 2.011, 23.72], [0.005, 6.021, 23.72], [0.005, 2.011, 23.72], [6.019, 4.016, 23.825], [6.019, 0.006, 23.825], [2.009, 4.016, 23.825], [2.009, 0.006, 23.825], [6.016, 6.023, 25.936], [6.016, 2.013, 25.936], [2.006, 6.023, 25.936], [2.006, 2.013, 25.936], [4.011, 4.016, 25.944], [4.011, 0.006, 25.944], [0.001, 4.016, 25.944], [0.001, 0.006, 25.944]]}, "structure_relaxed_in_r2scan": {"lattice_angstrom": [[8.019, 0.0, 0.0], [0.0, 8.019, 0.0], [-0.013, 0.009, 43.455]], "species": ["Al", "Al", "Al", "Al", "Hf", "Hf", "Hf", "Hf", "Al", "Al", "Al", "Al", "Al", "Al", "Al", "Al", "As", "As", "As", "As", "Ga", "Ga", "Ga", "Ga", "As", "As", "As", "As", "Ga", "Ga", "Ga", "Ga", "As", "As", "As", "As", "Ga", "Ga", "Ga", "Ga", "As", "As", "As", "As", "Ga", "Ga", "Ga", "Ga", "As", "As", "As", "As", "Ga", "Ga", "Ga", "Ga", "As", "As", "As", "As", "Ga", "Ga", "Ga", "Ga", "As", "As", "As", "As", "Ga", "Ga", "Ga", "Ga", "As", "As", "As", "As", "Ga", "Ga", "Ga", "Ga", "As", "As", "As", "As", "Al", "Al", "Al", "Al", "Al", "Al", "Al", "Al", "Hf", "Hf", "Hf", "Hf", "Al", "Al", "Al", "Al", "Al", "Al", "Al", "Al", "Al", "Al", "Al", "Al", "Al", "Al", "Al", "Al", "Hf", "Hf", "Hf", "Hf", "Al", "Al", "Al", "Al", "Al", "Al", "Al", "Al", "Hf", "Hf", "Hf", "Hf", "Al", "Al", "Al", "Al", "Al", "Al", "Al", "Al", "Al", "Al", "Al", "Al"], "cartesian_positions_angstrom": [[4.024, 2.006, -15.437], [4.024, 6.016, -15.437], [0.015, 6.016, -15.437], [0.015, 2.006, -15.437], [2.02, 4.011, -15.261], [6.03, 4.011, -15.261], [2.02, 8.021, -15.261], [6.03, 8.021, -15.261], [2.018, 6.016, -13.391], [6.028, 6.016, -13.391], [6.028, 2.006, -13.391], [2.018, 2.006, -13.391], [4.023, 4.01, -13.19], [0.013, 8.02, -13.19], [0.013, 4.01, -13.19], [4.023, 8.02, -13.19], [0.008, 2.003, -11.483], [0.008, 6.013, -11.483], [4.018, 2.003, -11.483], [4.018, 6.013, -11.483], [6.021, 2.005, -9.936], [2.012, 2.005, -9.936], [2.012, 6.014, -9.936], [6.021, 6.014, -9.936], [6.017, 8.019, -8.504], [2.007, 8.019, -8.504], [2.007, 4.01, -8.504], [6.017, 4.01, -8.504], [0.002, 4.009, -7.09], [4.011, 4.009, -7.09], [4.011, -0.0, -7.09], [0.002, -0.0, -7.09], [4.01, 6.014, -5.669], [4.01, 2.005, -5.669], [8.02, 6.014, -5.669], [8.02, 2.005, -5.669], [6.015, 2.005, -4.253], [6.015, 6.015, -4.253], [2.005, 2.005, -4.253], [2.005, 6.015, -4.253], [6.015, 4.01, -2.835], [6.015, 0.0, -2.835], [2.005, 4.01, -2.835], [2.005, 0.0, -2.835], [0.0, 0.0, -1.418], [0.0, 4.01, -1.418], [4.01, 0.0, -1.418], [4.01, 4.01, -1.418], [0.0, 2.005, 0.0], [0.0, 6.015, 0.0], [4.01, 2.005, 0.0], [4.01, 6.015, 0.0], [2.005, 6.015, 1.418], [2.005, 2.005, 1.418], [6.015, 6.015, 1.418], [6.015, 2.005, 1.418], [2.005, 0.0, 2.835], [2.005, 4.01, 2.835], [6.015, 0.0, 2.835], [6.015, 4.01, 2.835], [4.01, 4.01, 4.253], [4.01, 0.0, 4.253], [8.019, 4.01, 4.253], [8.019, 0.0, 4.253], [4.01, 6.015, 5.668], [4.01, 2.005, 5.668], [8.02, 6.015, 5.668], [8.02, 2.005, 5.668], [2.006, 6.017, 7.088], [6.015, 6.017, 7.088], [2.006, 2.007, 7.088], [6.015, 2.007, 7.088], [6.016, 4.012, 8.5], [2.006, 8.022, 8.5], [2.006, 4.012, 8.5], [6.016, 8.022, 8.5], [4.011, 4.015, 9.93], [0.002, 0.006, 9.93], [4.011, 0.006, 9.93], [0.002, 4.015, 9.93], [4.011, 6.021, 11.474], [0.001, 2.011, 11.474], [0.001, 6.021, 11.474], [4.011, 2.011, 11.474], [6.017, 6.024, 13.179], [2.007, 6.024, 13.179], [2.007, 2.014, 13.179], [6.017, 2.014, 13.179], [0.003, 4.019, 13.378], [4.013, 0.009, 13.378], [4.013, 4.019, 13.378], [0.003, 0.009, 13.378], [2.008, 4.02, 15.248], [6.018, 0.01, 15.248], [6.018, 4.02, 15.248], [2.008, 0.01, 15.248], [0.004, 2.015, 15.425], [4.013, 6.024, 15.425], [0.004, 6.024, 15.425], [4.013, 2.015, 15.425], [0.004, 4.02, 17.482], [0.004, 0.011, 17.482], [4.014, 4.02, 17.482], [4.014, 0.011, 17.482], [6.018, 2.015, 17.48], [6.018, 6.025, 17.48], [2.009, 2.015, 17.48], [2.009, 6.025, 17.48], [6.018, 4.02, 19.584], [6.018, 0.011, 19.584], [2.009, 4.02, 19.584], [2.009, 0.011, 19.584], [0.004, 2.015, 19.698], [0.004, 6.025, 19.698], [4.013, 2.015, 19.698], [4.013, 6.025, 19.698], [4.013, 4.02, 21.717], [4.013, 0.011, 21.717], [0.004, 4.02, 21.717], [0.004, 0.011, 21.717], [6.018, 6.025, 21.718], [6.018, 2.015, 21.718], [2.009, 6.025, 21.718], [2.009, 2.015, 21.718], [4.013, 6.025, 23.738], [4.013, 2.016, 23.738], [0.004, 6.025, 23.738], [0.004, 2.016, 23.738], [6.018, 4.02, 23.851], [6.018, 0.011, 23.851], [2.009, 4.02, 23.851], [2.009, 0.011, 23.851], [6.018, 6.025, 25.956], [6.018, 2.015, 25.956], [2.008, 6.025, 25.956], [2.008, 2.015, 25.956], [4.013, 4.02, 25.958], [4.013, 0.011, 25.958], [0.004, 4.02, 25.958], [0.004, 0.011, 25.958]]}}], "notes_on_the_results": {"notes": ["in cell 1 the two interfaces together are rich in the semiconductor's anions, as the search could choose among a face's endings and add atoms; a real contact with fewer to draw on could have another barrier", "at electron barriers under 0.23 eV the Fermi level is inside r²SCAN's own conduction band, whose electrons may hold the barrier up", "the search could add or remove atoms at the chemical potentials given, as if from a reservoir, and the interface energy includes what that gained; had the two crystals been their only source, with pure elements left over, the same cells would give 1.40 J/m², or less if those elements reacted in turn", "the calculated gap is 0.2 to 0.4 eV narrower than the measured one"]}, "run_times": ["structure search with the learned potential PET-MAD, 2 runs (140 to 171 atoms): 712 to 949 s each on 16 vCPUs (AMD EPYC).", "r²SCAN relaxation in our DFT code (140 atoms): 90 s on 16 vCPUs (AMD EPYC).", "r²SCAN single point in our DFT code (140 atoms): 708 s on 16 vCPUs (AMD EPYC)."]}